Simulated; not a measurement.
{"step": "SiHF3* → SiF3* + H*", "face": "NiSi(111)", "about": "Part of a network of reactions for the thermal atomic layer deposition of NiSi on itself. The slab was cut from the crystal at rev-vdW-DF2's lattice (a = 5.156, b = 3.364, c = 5.600 Å), and is 8.2 Å thick, with its lowest 57% of atoms held and Ni and Si outermost. In rev-vdW-DF2 it had the lowest surface energy, by only 1 to 3%, of 39 endings of 9 low-index faces that aren't polar, each in its smallest cell, at chemical potentials midway between those of the film's equilibria with its two neighbouring solids. In rev-vdW-DF2's tests of this slab with Cl, CO and an adatom, a finer k-mesh than the energies' moved an energy of adsorption by up to 0.01 eV (0.8%), a wider cell (where the site was the same) by 0.009 eV (0.7%), and more held layers by 0.03 eV (2.3%), where the percentages are of those energies' mean size.", "method": "Plane-wave PAW DFT in our DFT code. rev-vdW-DF2 made the structures and vibrations, from starts that learned potentials proposed, and r²SCAN+rVV10, optB88-vdW and RPBE are single points on those structures. optB88-vdW is close kin to rev-vdW-DF2, so their agreement shows little, and RPBE has no dispersion, so it binds large fragments too weakly. A star marks what is adsorbed. Each fragment is alone in its cell on a clean face, where a film that grows is crowded and rough. Energies are electronic, with no zero-point energy unless they say so. The slab is Ni42Si48, with its lowest 51 atoms held, in a cell of 1.16 nm² by 25 Å, with a dipole correction. Its k-mesh is 2×2 shifted for structures and 3×3 shifted for energies, which are extrapolated from a Gaussian smearing of 0.2 eV. Each energy had a search for lower electronic states. rev-vdW-DF2's also tested for a magnet, and the other methods have spin only where it found one. Wavenumbers are with the slab held still, so by the reduced mass the stretch of a bond to one of its atoms is too low, by up to about half where that atom is much the lighter. Reactants and products are each at their lowest found, and apart, from runs that aren't among those timed here. For a metal complex that any cycle doses, a whole silane, H2, O2, O3 and N2O, that is only among the forms in which it lands from the gas. Free molecules and solids were relaxed in rev-vdW-DF2 too, in cells and meshes of their own, and each method has one cutoff for them and the slab. Atoms count as bonded within 1.22 times the sum of their covalent radii plus 0.1 Å, and hollows of different stacking aren't told apart.", "search": "The learned potential PET-MAD began 18 scans and 40 guesses with the bonds half made, and refined the lowest, which it also tried at 24 other places. Another learned potential climbed from 32 copies of the lowest tops. DFT tried 2 of the lowest paths, and a lower one may exist. Moves between sites and conformers are taken to be faster than the step. One calculator jumped between all these structures, which is the likely cause of any warning on its trajectory's energy.", "known_errors": ["Against 15 barriers of small molecules on Ru, Rh, Ir and NiAl, derived from measurements (three are those of functionals that match molecular beams, one of them RPBE), the mean absolute error was 0.41 eV (46% of the mean size) in rev-vdW-DF2, 0.50 (55%) in r²SCAN+rVV10, 0.35 (39%) in optB88-vdW and 0.16 (18%) in RPBE. On average rev-vdW-DF2 put the 7 from the gas 0.56 eV (77%) too low, the 5 splittings on the surface 0.29 eV (31%) too low and the 3 recombinations 0.28 eV (22%) too high. In rev-vdW-DF2, 29 differences between them of over 0.2 eV (0.87 on average) were 58% off, and 86% had the right sign. So rev-vdW-DF2 missed our pass mark (0.2 eV and 25%, with differences under 50% off and 85% right in sign). RPBE met it. Trends between faces are barely tested. No measured case had a halogen, a precursor or a large ligand, or was on Mo or a silicide.", "A random 162 steps were searched again on PET-MAD alone, about three times as hard and from another seed. In rev-vdW-DF2 its top was over 0.1 eV lower (about 14% of a typical barrier) in 24, and that much higher in 11. Only 10 of the lower ones were converged saddles that lead to the products, and those were at most 0.5 eV lower.", "As a test of the program alone, VASP made r²SCAN+rVV10 single points on the same structures for 1099 steps of smaller fragments without spin. Its barriers differed from our DFT code's by a mean 0.004 eV (0.6% of their mean size), and by at most 0.03."], "outcome": "The top is a saddle that was converged on DFT's forces, with a negative curvature along its mode. DFT relaxations from its two sides gave the structures before and after it. Those could stop at 0.05 eV/Å, so either may be a shelf and no true minimum.", "top_above_the_reactants_eV": {"rev-vdW-DF2": 0.37, "r²SCAN+rVV10": 0.3, "optB88-vdW": 0.44, "RPBE": 0.57, "range": "0.27 eV, 64% of their mean size (0.14 eV without RPBE)"}, "top_above_the_free_molecule_eV": {"rev-vdW-DF2": 0.13, "r²SCAN+rVV10": 0.02, "optB88-vdW": 0.13, "RPBE": 0.66, "range": "0.64 eV, 272% of their mean size (0.11 eV without RPBE)", "signs": "too near zero to tell"}, "reaction_energy_eV": {"rev-vdW-DF2": -1.13, "r²SCAN+rVV10": -1.34, "optB88-vdW": -1.11, "RPBE": -1.02, "range": "0.32 eV, 28% of their mean size (0.23 eV without RPBE)", "signs": "agree"}, "rates": {"about": "By transition-state theory, at kT/h over the highest in free energy of the top and the two sides, with no tunnelling, diffusion or count of equivalent paths. Where two fragments meet, a constant is per site, and is to be multiplied by both coverages. The adsorbate's atoms vibrate harmonically on a rigid slab, with imaginary modes and those under 50 cm⁻¹ raised to that, which understates the entropy of what is loosely bound.", "°C": [200, 300, 400], "forward": {"rev-vdW-DF2_zero_point_change_to_the_top_eV": -0.03, "rev-vdW-DF2_prefactor_over_the_top_at_300_°C_per_s": "2.5e+11", "log10_rate_constant_per_s": {"rev-vdW-DF2": [7.8, 8.4, 8.8], "r²SCAN+rVV10": [8.5, 9.0, 9.4], "optB88-vdW": [7.0, 7.8, 8.3], "RPBE": [5.6, 6.6, 7.3], "range": [2.9, 2.4, 2.1], "range_without_RPBE": [1.5, 1.2, 1.1]}}, "backward": {"rev-vdW-DF2_zero_point_change_to_the_top_eV": 0.0, "rev-vdW-DF2_prefactor_over_the_top_at_300_°C_per_s": "3.8e+12", "log10_rate_constant_per_s": {"rev-vdW-DF2": [-3.5, -0.7, 1.3], "r²SCAN+rVV10": [-4.9, -1.9, 0.3], "optB88-vdW": [-4.0, -1.1, 0.9], "RPBE": [-4.4, -1.4, 0.6], "range": [1.4, 1.2, 1.0], "range_without_RPBE": [1.4, 1.2, 1.0]}}, "from_the_gas": {"about": "Of an ideal gas that is trapped at every collision, and then either leaves or takes this step, on 15 sites a nm².", "collisions_per_site_and_s_at_10_Pa": [8700.0, 7900.0, 7300.0], "log10_chance_per_collision": {"rev-vdW-DF2": [-5.3, -4.9, -4.6], "r²SCAN+rVV10": [-4.1, -3.9, -3.8], "optB88-vdW": [-5.3, -4.9, -4.6], "RPBE": [-11.0, -9.6, -8.6], "range": [6.9, 5.7, 4.8], "range_without_RPBE": [1.2, 1.0, 0.8]}}}, "in_rev-vdW-DF2": {"apart": {"SiHF3*": "no bond to the slab", "SiF3*": "Si to 1 Si", "H*": "H to 1 Si"}, "along_the_path": {"before": {"eV_against_the_top_on_the_structures_mesh": -0.37, "parting_Si2–H3_Å": 1.47, "bonded": "no bond to the slab"}, "top": {"eV_against_the_top_on_the_structures_mesh": 0.0, "parting_Si2–H3_Å": 1.56, "bonded": "Si to 1 Ni; H to 1 Ni"}, "after": {"eV_against_the_top_on_the_structures_mesh": -0.43, "parting_Si2–H3_Å": 2.57, "bonded": "Si to 1 Ni; H to 1 Ni and 1 Si"}}, "at_the_top": {"bonds_to_the_slab_Å": {"Si2–Ni(s)": [2.65], "H3–Ni(s)": [1.65]}, "own_bonds_Å": {"F1–Si2": 1.59, "Si2–H3": 1.56, "Si2–F4": 1.59, "Si2–F5": 1.59}, "bader_charge_e": -0.09, "bader_charges_e": {"F1": -0.83, "Si2": 3.06, "H3": -0.6, "F4": -0.86, "F5": -0.86}, "work_function_eV": {"clean": 4.92, "with_it": 5.07}, "d_band_centre_of_the_bonded_atoms_when_clean_eV": -2.02, "largest_move_of_a_slab_atom_Å": 0.22, "wavenumbers_cm-1": "73i 5i 39 41 143 146 284 293 372 485 768 910 922 1291 1649", "structure_Å": "F1 0.00 0.00 3.86; Si2 0.77 -0.04 2.47; H3 -0.49 -0.14 1.57; F4 1.68 1.27 2.45; F5 1.73 -1.31 2.55; Ni(s) -0.07 -0.09 -0.03"}}, "notes": ["SiHF3* is taken as it lands from the gas, with no full bond from its Si to the slab. A form with one may be much lower, and may be the one in which it lands on another face."], "run_times": ["a search for a fragment's poses with the learned potential PET-MAD (95 atoms): 735 s on 16 vCPUs (AMD EPYC).", "a search for a step's saddles with the learned potential PET-MAD (95 atoms): 2,206 s on 16 vCPUs (AMD EPYC).", "rev-vdW-DF2 search for a saddle and its ends in our DFT code, with the learned potential PET-MAD choosing the steps, 2 runs (95 atoms): 438 to 835 s each on 16 vCPUs (AMD EPYC).", "rev-vdW-DF2 relaxation of a slab in our DFT code (90 atoms): 40 s on 16 vCPUs (AMD EPYC).", "rev-vdW-DF2 single point on a slab in our DFT code, with a search for lower electronic states, 3 runs (90 to 95 atoms): 27 to 342 s each on 16 vCPUs (AMD EPYC).", "r²SCAN+rVV10 single point on a slab in our DFT code, with a search for lower electronic states, 2 runs (90 to 95 atoms): 126 to 274 s each on 16 vCPUs (AMD EPYC).", "optB88-vdW single point on a slab in our DFT code, with a search for lower electronic states, 2 runs (90 to 95 atoms): 44 to 69 s each on 16 vCPUs (AMD EPYC).", "RPBE single point on a slab in our DFT code, with a search for lower electronic states, 2 runs (90 to 95 atoms): 29 to 47 s each on 16 vCPUs (AMD EPYC).", "searches for saddles and their ends with a learned potential, and not DFT (95 atoms): 22 s on one shared H100.", "rev-vdW-DF2 force constants of an adsorbate by finite differences in our DFT code (95 atoms): 614 s on 16 vCPUs (AMD EPYC)."]}